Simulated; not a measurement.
{"formula": "RhPdGa2", "space_group": "P4/mmm", "property": "relaxed structure and formation energy", "method": {"name": "r²SCAN", "program": "dft", "known_error": "On alloys and other crystals with few anions or none in our tests, it missed measured formation enthalpies by 0.05 eV per atom and volumes by 1.5% on average. Its competing phases and elements may have used any of our builds. Put on one zero, their energies agreed within 0.13 meV per atom in nine of ten, but about one magnetic run in fifty ended in another state."}, "notes": ["A learned potential took the relaxation's first steps, and DFT finished it. No distortion of lower symmetry was looked for, except any that an order of spins or orbitals brings, so the crystal may be unstable against one.", "The hull is built from a list of measured and predicted phases of these elements, in the same method. Most of those were relaxed by a learned potential and then loosely by DFT, which in a few left the potential's cell as it was.", "In our tests the cohesive energies of 22 transition metals missed by 0.4 eV per atom on average, and a compound carries its elements' errors in proportion.", "The states at the Fermi level are averaged over about 0.1 eV.", "The formation energy is relative to fcc Rh, fcc Pd (ferromagnetic in r²SCAN, unlike the real metal; the moments lower that metal by about 10 meV per Pd atom) and α-Ga.", "Our list of phases has no other structure of this formula, so none was compared."], "values": {"formation_energy_eV_per_atom": -0.602, "energy_above_hull_meV_per_atom": 90, "cohesive_energy_eV_per_atom": 4.41, "band_gap_eV": 0.0, "states_at_fermi_level_per_eV_per_atom": 0.42, "unenhanced_sommerfeld_coefficient_mJ_per_K2_per_mol_of_atoms": 1.0, "density_g_per_cm3": 10.31, "volume_Å3_per_atom": 14.05, "magnetic_order": "none", "dimensions_of_bonding": 3, "is_polar": false, "nearest_neighbours_Å": {"Pd–Ga": 2.65, "Rh–Ga": 2.65}, "neighbours": {"Rh": "8 Ga at 2.65 Å and 4 Pd at 2.89 Å [cuboctahedron]", "Pd": "8 Ga at 2.65 Å and 4 Rh at 2.89 Å [cuboctahedron]", "Ga": "4 Rh at 2.65 Å, 4 Pd at 2.65 Å and 4 Ga at 2.89 Å [cuboctahedron]"}, "shortest_distances_of_other_pairs_Å": {"Rh–Rh": 3.37, "Pd–Pd": 3.37}, "lowest_mixture_of_other_formulas": [{"formula": "PdGa", "space_group": "P2_13", "share_of_atoms": 0.5, "formation_energy_eV_per_atom": -0.656, "structure_is_from": "the Materials Project"}, {"formula": "RhGa", "space_group": "Pm-3m", "share_of_atoms": 0.5, "formation_energy_eV_per_atom": -0.727, "structure_is_from": "the Materials Project"}], "energy_above_that_mixture_meV_per_atom": 90}, "structure": {"cell": {"a": 4.08, "c": 3.375}, "sites": [["Rh", "1a", 0, 0, 0], ["Pd", "1c", 0.5, 0.5, 0], ["Ga", "2e", 0, 0.5, 0.5]], "relaxed_in": "r²SCAN", "before_relaxation": {"source": "a calculated one from the Alexandria database", "space_group": "P4/mmm", "cell": {"a": 4.131, "c": 3.406}, "sites": [["Rh", "1a", 0, 0, 0], ["Pd", "1c", 0.5, 0.5, 0], ["Ga", "2e", 0, 0.5, 0.5]]}}, "notes_on_the_results": {"notes": ["No lower state came from starting with parallel or opposed spins."]}, "run_times": {"relaxation_and_ground_state": ["The learned potential PET-MAD, first guess at the structure, which DFT may not use (4 atoms): 8 s on 4 vCPUs (AMD EPYC).", "r²SCAN single point, 11 runs: from 9 s (4 atoms, 504 k-points, light settings) to 34 s (8 atoms, 288 k-points, spin-polarised, light settings) on 4 vCPUs (Intel Xeon), summing to 2.5 min.", "r²SCAN relaxation (4 atoms, 686 k-points, 4 steps): 17 s on 4 vCPUs (Intel Xeon).", "r²SCAN relaxation (4 atoms, 3,584 k-points, 5 steps): 9 s on 16 vCPUs (Intel Xeon).", "r²SCAN single point with band energies (4 atoms, 768 k-points, bands at 354 k-points): 14 s on 4 vCPUs (Intel Xeon).", "Together these used 15 vCPU-minutes."]}}